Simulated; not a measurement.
{"formula": "RaSb2Cl12", "space_group": "P1", "property": "relaxed structure and formation energy", "method": {"name": "r²SCAN+rVV10", "program": "dft", "known_error": "On layered crystals in our tests, it missed measured formation enthalpies by 0.08 eV per atom and volumes by 1.9% on average."}, "notes": ["A learned potential took the relaxation's first steps, and DFT finished it. No distortion of lower symmetry was looked for, except any that an order of spins or orbitals brings, so the crystal may be unstable against one.", "The values with spin–orbit coupling rest on a further run, with no atom moved. All the others leave it out.", "The hull is built from a list of measured and predicted phases of these elements, in the same method. Most of those were relaxed by a learned potential and then loosely by DFT, which in a few left the potential's cell as it was.", "A label such as Sb1 counts that element's sites, in the structure's order.", "The formation energy is relative to bcc Ra, rhombohedral Sb and Cl₂ molecules.", "Nearly all the compounds of Ra from which the hull is built are copies of like elements' compounds, so a missing competing phase is likelier than usual.", "Radium has no stable isotope, so this crystal is radioactive.", "The gap of a halide in r²SCAN+rVV10 is typically 25 to 35% too narrow, by our tests."], "caution": "Some of these results are doubtful; see the notes after them.", "values": {"formation_energy_eV_per_atom": -1.341, "energy_above_hull_meV_per_atom": 0, "cohesive_energy_eV_per_atom": 2.87, "band_gap_eV": 2.25, "gap_is_direct": false, "least_direct_gap_eV": 2.28, "density_g_per_cm3": 3.5, "volume_Å3_per_atom": 28.34, "magnetic_order": "none", "formation_energy_with_spin_orbit_eV_per_atom": -1.335, "band_gap_with_spin_orbit_eV": 2.24, "least_direct_gap_with_spin_orbit_eV": 2.27, "dimensions_of_bonding": 2, "is_polar": true, "nearest_neighbours_Å": {"Sb–Cl": 2.33, "Ra–Cl": 3.39}, "neighbours": {"Ra": "12 Cl at 3.39 to 3.62 Å", "Sb1 and Sb2": "6 Cl at 2.33 to 2.48 Å [SbCl₆ octahedron, angles 84 to 95°]", "Cl1, Cl2, Cl3 and Cl6": "1 Sb at 2.38 to 2.39 Å and 1 Ra at 3.39 to 3.61 Å", "Cl4, Cl5, Cl7 and Cl12": "1 Sb at 2.47 to 2.48 Å and 2 Ra at 3.40 to 3.62 Å", "Cl8, Cl9, Cl10 and Cl11": "1 Sb at 2.33 Å"}, "lowest_mixture_of_other_formulas": [{"formula": "SbCl5", "space_group": "P2_1/c", "share_of_atoms": 0.8, "formation_energy_eV_per_atom": -0.907, "structure_is_from": "the Materials Project"}, {"formula": "RaCl2", "space_group": "Pnma", "share_of_atoms": 0.2, "formation_energy_eV_per_atom": -2.971, "structure_is_by_analogy": true}], "energy_above_that_mixture_meV_per_atom": -21}, "structure": {"cell": {"a": 6.176, "b": 6.619, "c": 12.187, "alpha": 78.87, "beta": 75.47, "gamma": 62.24}, "sites": [["Ra", "1a", 0, 0, 0], ["Sb", "1a", 0.7122, 0.5681, 0.2588], ["Sb", "1a", 0.6754, 0.6632, 0.7423], ["Cl", "1a", 0.0776, 0.4397, 0.7901], ["Cl", "1a", -0.0837, 0.7888, 0.2755], ["Cl", "1a", 0.2486, 0.8893, 0.7236], ["Cl", "1a", 0.4625, 0.9072, 0.1418], ["Cl", "1a", 0.5157, 0.4954, 0.9261], ["Cl", "1a", 0.5299, 0.3569, 0.211], ["Cl", "1a", 0.605, 0.9635, 0.8577], ["Cl", "1a", 0.4076, 0.6978, 0.4195], ["Cl", "1a", 0.7157, 0.368, 0.6498], ["Cl", "1a", 0.8143, 0.8503, 0.5787], ["Cl", "1a", 0.9829, 0.2452, 0.3556], ["Cl", "1a", 1.0099, 0.4625, 0.0764]], "relaxed_in": "r²SCAN+rVV10", "before_relaxation": {"source": "a guess, made by putting other elements into another crystal's structure, with its cell estimated from like compounds, by learned potentials and a fit to DFT's volumes", "space_group": "P1", "cell": {"a": 6.479, "b": 6.761, "c": 12.126, "alpha": 81.94, "beta": 78.51, "gamma": 62.03}, "sites": [["Ra", "1a", 0, 0, 0], ["Sb", "1a", 0.5803, 0.4215, 0.3084], ["Sb", "1a", 0.6689, 0.6342, 0.7796], ["Cl", "1a", 0.0431, 0.4453, 0.8535], ["Cl", "1a", 0.2724, 0.3968, 0.4373], ["Cl", "1a", 0.2754, 0.8459, 0.7353], ["Cl", "1a", 0.282, 0.73, 0.2022], ["Cl", "1a", 0.5022, 0.4774, 0.9483], ["Cl", "1a", 0.5547, 0.1575, 0.1924], ["Cl", "1a", 0.5628, 0.9432, 0.906], ["Cl", "1a", 0.6049, 0.6915, 0.3989], ["Cl", "1a", 0.7569, 0.3164, 0.6866], ["Cl", "1a", 0.8179, 0.8049, 0.6272], ["Cl", "1a", 0.8806, 0.1183, 0.3924], ["Cl", "1a", 0.8824, 0.4366, 0.148]]}}, "notes_on_the_results": {"notes": ["The crystal's relaxation moved far from the starting structure.", "Through its 12 Cl, Ra shares faces with 2 Sb, edges with 2 Ra and 2 Sb, and corners with 4 Ra and 2 Sb. Through its 6 Cl, each Sb shares a face with 1 Ra, an edge with 1 Ra, and a corner with 1 Ra.", "The strongest bonds, judged by their lengths, form layers, and the shortest contact between those is Cl–Cl at 3.46 Å.", "No moments survive from a start with parallel spins.", "The band gap is indirect, from the zone-boundary point k = (0.5, 0, 0.5) to Γ. The least direct gap lies at Γ. Here k is in the reciprocal axes of the conventional cell."]}, "run_times": {"relaxation_and_ground_state": ["The learned potential PET-MAD, first guess at the structure, which DFT may not use (15 atoms): 12 s on 4 vCPUs (AMD EPYC).", "r²SCAN+rVV10 single point (15 atoms, 24 k-points, spin-polarised): 46 s on 16 vCPUs (Intel Xeon).", "r²SCAN+rVV10 single point (15 atoms, 18 k-points): 63 s on 4 vCPUs (Intel Xeon).", "r²SCAN+rVV10 relaxation, unconverged (15 atoms, 24 k-points, 30 steps): 9.2 min on 16 vCPUs (Intel Xeon).", "r²SCAN+rVV10 relaxation, 2 runs (15 atoms): 82 s (24 k-points, 4 steps) and 2.1 min (108 k-points, 2 steps) on 16 vCPUs (Intel Xeon).", "r²SCAN+rVV10 single point with band energies, 2 runs (15 atoms, 24 k-points): 41 s (bands at 59 k-points) and 82 s (bands at 108 k-points) on 16 vCPUs (Intel Xeon).", "r²SCAN+rVV10+SOC single point with band energies (15 atoms, 18 k-points, bands at 14 k-points): 1.9 min on 16 vCPUs (Intel Xeon).", "Together these used 4.7 vCPU-hours."]}}